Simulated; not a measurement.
{"formula": "AgPdAuF6", "space_group": "P4_2nm", "property": "surface energy and band edges", "of": {"face": "(0 0 1)", "terminations": ["Au, with 2 F at 0.26 Å beneath it as cut", "Ag, with 2 F at 0.26 Å beneath it as cut"]}, "method": {"name": "r²SCAN on a slab", "program": "dft"}, "notes": ["The cut breaks 7.8 Ag–F (2.46 Å) and 7.8 Au–F (2.45 Å) bonds per nm², for the two new faces together.", "The slab's two sides differ, so its energy and stress are their means, and any pair of numbers is in the order of the terminations.", "The slab is bare and stoichiometric. A learned potential (PET-OMat) chose its cut.", "The values leave out spin–orbit coupling.", "The remaining notes are on the crystal's structure and ground state.", "r²SCAN puts Cu's and Ag's filled d levels too high, so such a compound's gap is typically 1 to 2 eV too narrow, and can close.", "With spin–orbit coupling a gap in r²SCAN is usually too narrow, so it needn't be nearer the real one than the gap without."], "caution": "Some of these results are doubtful; see the notes after them.", "structure": {"cell": {"a": 5.067, "c": 10.548}, "sites": [["Ag", "2a", 0, 0, 0], ["Pd", "2a", 0, 0, 0.3348], ["Au", "2a", 0, 0, 0.6713], ["F", "4c", 0.1831, 0.1831, 0.475], ["F", "4c", 0.1873, 0.1873, 0.1959], ["F", "4c", 0.2267, 0.2267, 0.8346]], "relaxed_in": "r²SCAN", "starting_structure": "a calculated one from the Alexandria database", "slab": {"atoms": 54, "thickness_A": 31.6, "surface_cell": {"a": 5.07, "b": 5.07, "gamma": 90.0}}}, "values": {"mean_surface_energy_J_per_m2": null, "ionisation_energy_eV": null, "electron_affinity_eV": null}, "ground_state": {"method": "r²SCAN", "program": "dft", "energy_above_hull_meV_per_atom": 100, "magnetic_order": "none"}, "notes_on_the_results": {"notes": ["As cut, the slab has an electric field inside, from a polar cut or from charge that passes between its sides, and it wasn't relaxed. Another termination of this face needn't have one. Such a field tilts a slab's levels, and makes its energy depend on its thickness. So its figures are unreliable, and none is given as a value."], "on_the_method": {"known_error": "None applies, since it gives no value."}}, "run_times": {"this_property": ["The learned potential PET-OMat, first guess at the structure, which DFT may not use (18 atoms): 9 s on 4 vCPUs (AMD EPYC).", "The learned potential PET-OMat, screening and relaxations of candidate slabs, 4 runs (at most 128 atoms): from 95 s (1 face) to 7.7 min (13 faces) on 16 vCPUs (AMD EPYC), summing to 16 min.", "r²SCAN single point, 14 runs: from 26 s (54 atoms, 6 k-points, cell with vacuum) to 6.6 min (72 atoms, 66 k-points, cell with vacuum) on 16 vCPUs (Intel Xeon), summing to 31 min.", "r²SCAN single point, 3 runs (18 atoms): from 47 s to 79 s (both of those: 144 k-points) on 4 vCPUs (Intel Xeon), summing to 3.3 min.", "r²SCAN relaxation in a fixed cell, 9 runs (cell with vacuum): from 74 s (54 atoms, 12 k-points, 7 steps) to 4.7 min (54 atoms, 24 k-points, 6 steps) on 16 vCPUs (Intel Xeon), summing to 28 min.", "r²SCAN single point with band energies, 2 runs (90 atoms, cell with vacuum): 3.0 min (12 k-points, bands at 14 k-points) and 7.5 min (18 k-points, bands at 18 k-points) on 16 vCPUs (Intel Xeon).", "r²SCAN single point with band energies (18 atoms, 64 k-points, bands at 1 k-point): 27 s on 4 vCPUs (Intel Xeon).", "HSE06 single point, 4 runs: from 32 s (18 atoms, 64 k-points) to 5.7 min (54 atoms, 8 k-points, cell with vacuum) on 16 vCPUs, summing to 14 min.", "Together these used 27 vCPU-hours.", "These runs were for 5 cuts of its faces together."]}}